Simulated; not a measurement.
{"material": "amorphous Fe₈₁P₁₉", "nominal_atomic_percent": {"Fe": 81.0, "P": 19.0}, "how_its_cells_were_made": "The learned potential PET-OMat-S 1.0 cooled 4 melts of about 100 atoms (starting temperature 1500 to 1700 K) at 17 to 18 K/ps, with its pressure corrected to DFT's, to 45% of their starting temperature, and then to 300 K in a few ps. VASP, in r²SCAN at one k-point, with collinear spin from a ferromagnetic start, then relaxed each glass's atoms and volume at 0 K. So fast a quench leaves more disorder than a real glass has, and the composition may really crystallise or unmix.", "cell": "Number 4 of 4. One cell's values scatter about the glass's.", "atoms_in_the_cell": {"Fe": 79, "P": 18}, "structure": {"method": "A learned potential's quench, relaxed in r²SCAN by VASP.", "cubic_cell_side_angstrom": 10.463, "positions_angstrom": {"Fe": [[1.27, 4.02, 6.6], [2.13, 4.89, 4.34], [0.37, 3.35, 8.82], [0.78, 1.15, 9.73], [7.35, 8.46, 3.54], [10.06, 5.53, 5.45], [8.94, 3.54, 6.8], [3.18, 0.83, 3.55], [3.78, 6.88, 4.81], [6.21, 4.08, 5.51], [8.85, 1.56, 4.86], [2.6, 9.85, 8.68], [1.84, 6.47, 6.33], [5.01, 10.05, 9.88], [1.71, 7.49, 8.7], [0.53, 5.5, 10.33], [7.9, 7.88, 5.85], [0.87, 1.01, 4.22], [8.42, 4.39, 1.49], [4.9, 2.06, 9.31], [4.77, 1.68, 1.37], [6.25, 5.71, 10.15], [7.15, 1.82, 8.45], [4.47, 4.34, 8.9], [0.38, 1.62, 6.66], [8.1, 6.33, 8.19], [5.84, 6.47, 7.08], [3.78, 8.5, 6.71], [10.38, 5.61, 7.96], [4.94, 8.43, 3.22], [2.56, 3.32, 10.42], [6.56, 9.69, 1.46], [2.61, 2.36, 8.0], [8.53, 10.25, 9.69], [6.22, 6.28, 4.31], [5.43, 2.26, 4.21], [2.42, 0.44, 6.31], [1.72, 1.23, 1.6], [6.27, 9.31, 7.51], [0.9, 9.49, 2.68], [0.08, 9.87, 8.11], [7.21, 1.85, 2.38], [2.16, 4.92, 8.57], [6.92, 6.84, 1.82], [6.55, 3.35, 0.14], [2.5, 9.03, 4.48], [6.99, 10.39, 4.85], [0.3, 3.32, 0.83], [10.11, 7.67, 6.79], [3.61, 3.32, 2.68], [0.11, 3.25, 4.78], [8.88, 8.68, 1.3], [0.22, 7.09, 1.65], [2.67, 7.63, 2.23], [10.23, 9.75, 5.36], [8.58, 6.23, 3.55], [4.48, 5.97, 2.38], [2.06, 5.2, 1.77], [9.89, 7.81, 9.52], [4.75, 7.87, 8.92], [8.62, 4.22, 9.42], [6.63, 4.14, 7.88], [5.01, 7.87, 0.88], [8.85, 10.39, 3.13], [2.71, 2.56, 5.23], [10.42, 4.82, 2.89], [8.19, 3.9, 4.05], [0.91, 9.32, 0.21], [3.86, 4.49, 6.49], [8.41, 0.22, 6.87], [3.37, 6.15, 10.35], [4.78, 2.31, 6.87], [0.99, 7.01, 4.01], [4.65, 0.08, 5.43], [9.63, 2.25, 2.65], [3.52, 9.91, 1.68], [6.17, 4.13, 2.54], [7.1, 8.09, 9.86], [8.82, 2.11, 0.16]], "P": [[9.94, 0.39, 1.16], [8.61, 6.35, 0.2], [5.7, 8.31, 5.43], [4.47, 4.59, 4.26], [9.38, 1.68, 8.43], [1.56, 8.83, 6.69], [6.91, 1.99, 6.14], [3.03, 1.01, 10.26], [3.66, 6.35, 7.76], [7.8, 5.56, 5.95], [6.75, 1.08, 0.13], [3.0, 8.4, 10.43], [9.59, 8.26, 3.66], [4.4, 0.25, 7.71], [4.51, 4.27, 0.79], [8.41, 8.67, 7.98], [1.46, 3.01, 2.97], [5.38, 0.26, 3.14]]}}, "density": {"method": "The volume that VASP's r²SCAN gave after the learned potential's quench.", "known_error": "Against 31 measured amorphous metals it was 3% high on average, and its root-mean-square error in a change was 9%.", "g_per_cm3": 7.2}}